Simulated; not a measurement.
{"material": "amorphous Ge₄₇Sb₁₉Se₃₄", "nominal_atomic_percent": {"Ge": 47.0, "Sb": 19.0, "Se": 34.0}, "how_its_cells_were_made": "A learned potential (a NEP) cooled 6 melts of about 100 atoms (starting temperature 1200 K) at 0.7 K/ps, under 0.3 GPa, and another, PET-MAD, annealed them. VASP, in r²SCAN+rVV10 without spin, then relaxed each glass's atoms and volume at 0 K. The melts were cooled under a load, which was chosen to bring six trial glasses near their measured densities. So fast a quench leaves more disorder than a real glass has, and the composition may really crystallise or unmix.", "cell": "Number 6 of 6. One cell's values scatter about the glass's.", "atoms_in_the_cell": {"Ge": 48, "Sb": 20, "Se": 35}, "structure": {"method": "A learned potential's quench, last relaxed in r²SCAN+rVV10 by our DFT code.", "cubic_cell_side_angstrom": 14.009, "positions_angstrom": {"Ge": [[8.29, 3.9, 7.78], [3.26, 13.27, 3.96], [1.28, 0.77, 4.29], [0.02, 0.18, 13.29], [0.83, 0.54, 10.87], [12.35, 5.29, 1.85], [5.98, 9.86, 4.53], [10.6, 4.75, 8.13], [5.89, 2.37, 2.93], [2.34, 8.42, 7.66], [5.77, 9.81, 7.77], [0.25, 4.74, 6.99], [0.39, 11.82, 6.12], [11.24, 13.69, 10.6], [2.07, 1.06, 0.53], [8.61, 2.58, 5.54], [10.36, 4.77, 12.92], [1.65, 4.57, 11.21], [3.47, 11.9, 9.56], [10.39, 7.17, 7.66], [3.73, 1.8, 8.95], [10.18, 7.76, 13.95], [3.63, 2.87, 11.31], [7.06, 9.9, 12.37], [8.49, 11.95, 11.99], [2.78, 11.59, 5.73], [7.06, 7.96, 8.81], [11.13, 12.23, 4.85], [4.85, 3.63, 1.05], [1.44, 2.49, 2.48], [0.09, 13.33, 2.66], [6.65, 5.33, 0.55], [3.59, 8.18, 10.87], [0.2, 7.14, 7.54], [3.86, 9.4, 5.87], [6.81, 5.92, 12.15], [5.61, 13.75, 0.38], [6.21, 7.68, 1.35], [7.3, 2.89, 9.84], [4.24, 1.8, 13.52], [11.64, 10.83, 13.62], [12.66, 5.66, 13.44], [12.88, 10.43, 7.56], [6.1, 8.04, 11.06], [2.16, 9.86, 9.66], [7.57, 13.05, 3.56], [11.87, 3.27, 9.68], [12.1, 1.47, 6.5]], "Sb": [[3.96, 5.86, 4.36], [2.42, 3.82, 5.72], [12.14, 0.52, 1.18], [2.67, 4.84, 1.98], [11.46, 2.41, 12.22], [0.47, 3.14, 9.12], [11.9, 4.1, 5.84], [6.82, 6.03, 6.99], [0.55, 0.47, 6.86], [6.68, 13.86, 11.91], [3.92, 9.05, 0.84], [2.81, 6.81, 13.08], [12.83, 2.84, 2.78], [9.01, 4.15, 1.17], [2.46, 12.6, 1.52], [13.28, 11.13, 3.86], [4.77, 1.16, 5.06], [0.13, 8.7, 1.72], [13.49, 9.93, 10.2], [0.15, 7.85, 12.98]], "Se": [[4.22, 3.83, 7.55], [13.43, 12.9, 9.65], [13.88, 11.56, 13.36], [6.89, 7.8, 3.61], [13.38, 7.23, 9.77], [10.74, 0.56, 4.72], [10.84, 11.6, 7.13], [8.97, 6.89, 5.78], [7.42, 10.62, 6.24], [6.1, 1.11, 8.89], [7.18, 0.25, 5.66], [10.86, 9.26, 12.05], [9.38, 11.54, 3.38], [13.74, 6.64, 3.23], [5.84, 11.59, 2.79], [5.8, 11.37, 9.68], [12.29, 8.25, 6.38], [9.34, 8.7, 9.12], [11.5, 9.35, 1.59], [2.92, 13.25, 11.42], [9.06, 5.94, 11.3], [10.75, 1.33, 8.58], [9.96, 12.5, 13.8], [9.6, 12.0, 9.9], [3.51, 13.11, 7.47], [8.0, 9.12, 0.51], [3.43, 6.69, 8.94], [13.97, 3.63, 12.93], [7.55, 0.82, 1.86], [8.33, 1.95, 11.91], [10.17, 5.97, 2.6], [2.66, 8.1, 4.07], [5.53, 4.44, 10.66], [7.13, 3.99, 4.14], [4.94, 10.77, 13.15]]}}, "density": {"method": "The volume that VASP's r²SCAN+rVV10 gave after the learned potential's quench.", "known_error": "It was about 4% under the measured density in 32 chalcogenide glasses and films.", "g_per_cm3": 5.25}, "thermal_conductivity": {"method": "Calculated by the harmonic theory of Allen and Feldman, in r²SCAN+rVV10 without spin, by our plane-wave PAW DFT code. That relaxed the cell's atoms again at its volume, to 0.003 eV/Å, and found its force constants by perturbation theory, at 300 eV and Γ. They were interpolated to 4×4×4 wavevectors, with the long-ranged forces of the Born charges. A mode's diffusivity sums its couplings to the others by the heat flux, and we gave that sum's delta function a Gaussian's standard deviation of 0.41 meV, which is four spacings of the lower half of the modes. The modes have Bose–Einstein statistics, and the structure is frozen at every temperature. Anharmonicity, the long free paths of sound waves, any electrons' heat and a film's interfaces are left out.", "known_error": "It usually reads low, and it failed its check on changes. For about 35 chalcogenide glasses and films at room temperature, it gave a median of about 0.75 of the measured value, and 0.6 to 1.15 for eight in ten. Most bulk selenides read about 0.7, as did Ge₂Sb₂Te₅, the best-measured film, while one laboratory's films and two Te-rich glasses mostly read high. It followed the changes among bulk Ge–Ga–Se glasses, but among like tellurides it did worse than assuming none. Other temperatures are unchecked, and many such glasses soften or crystallise below 600 K.", "at_300_k_w_per_m_k": 0.2, "along_x_y_and_z_at_300_k_w_per_m_k": [0.204, 0.202, 0.194], "by_temperature_w_per_m_k": {"100 K": 0.18, "150 K": 0.192, "200 K": 0.196, "250 K": 0.199, "300 K": 0.2, "400 K": 0.202, "500 K": 0.202, "600 K": 0.203}}, "dielectric_response": {"method": "Perturbation theory in r²SCAN+rVV10 by our DFT code, on one shifted k-point, with the ions' part from the harmonic modes at Γ. One soft mode can dominate that part in a cell.", "known_error": "These weren't checked against measurements, and defect levels in a quenched cell's gap can inflate them. In 99 chalcogenide cells the electronic constant was a median 6% above that of a method in VASP, and the static one 9%. In this cell, the program warned that the k-points may be too few for this response.", "electronic_dielectric_constant": 19.3, "static_dielectric_constant": 27.1, "mean_born_charges_e": {"Ge": 1.24, "Sb": 0.76, "Se": -2.13}}, "run_times": ["r²SCAN+rVV10 relaxation, perturbation theory with a field and Allen–Feldman sums in our DFT code (103 atoms): 952 s on 16 vCPUs (AMD EPYC)."]}